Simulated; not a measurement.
{"formula": "NbH10C4OS2Cl3", "space_group": "P1", "property": "band gap", "method": {"name": "HSE06, without phonons or spin–orbit coupling, but for the values that name the coupling", "program": "dft", "known_error": ""}, "notes": ["Coordinates of k are in the reciprocal axes of the conventional cell."], "values": {"band_gap_eV": 3.16, "gap_type": "indirect", "valence_top_at": "zone-boundary point k = (0, 0.5, −0.5)", "conduction_bottom_at": "zone-boundary point k = (0.5, 0, 0)", "least_direct_gap_eV": 3.24, "least_direct_gap_at": "zone-boundary point k = (0.5, 0, 0)", "band_gap_with_spin_orbit_eV": 3.16}, "structure": {"cell": {"a": 6.739, "b": 6.919, "c": 7.175, "alpha": 109.03, "beta": 98.81, "gamma": 113.83}, "sites": [["Nb", "1a", 0.0095, -0.0006, 0.0018], ["H", "1a", 0.1323, 0.0279, 0.5479], ["H", "1a", 0.2254, 0.8199, 0.551], ["H", "1a", 0.2152, 0.5188, 0.9097], ["H", "1a", 0.3535, 0.6584, 0.7624], ["H", "1a", 0.3883, 0.0555, 0.492], ["H", "1a", 0.4259, 0.4587, 0.8167], ["H", "1a", 0.4852, 0.577, 0.271], ["H", "1a", 0.6899, 0.4353, 0.0376], ["H", "1a", 0.7439, 0.8376, 0.4278], ["H", "1a", 0.8013, 0.482, 0.296], ["C", "1a", 0.2162, 0.9324, 0.4774], ["C", "1a", 0.375, 0.5909, 0.8771], ["C", "1a", 0.6502, 0.6984, 0.2697], ["C", "1a", 0.7794, 0.569, 0.198], ["O", "1a", 0.2776, 0.1001, 0.9802], ["S", "1a", 0.065, 0.7516, 0.2024], ["S", "1a", 0.5957, 0.8378, 0.1091], ["Cl", "1a", 0.109, 0.2961, 0.3386], ["Cl", "1a", 0.8166, 0.1261, 0.8105], ["Cl", "1a", 0.8291, 0.6146, 0.7278]], "relaxed_in": "r²SCAN+rVV10", "starting_structure": "a calculated one from the Materials Cloud three-dimensional crystals database, as copied in the data set Massive Atomic Diversity"}, "ground_state": {"method": "r²SCAN+rVV10", "program": "dft", "energy_above_hull_meV_per_atom": 48, "band_gap_eV": 2.26, "magnetic_order": "none"}, "notes_on_the_results": {"notes": ["Spin–orbit coupling doesn't change the gap in r²SCAN on this structure, and so is taken not to change HSE06's."]}, "run_times": {"this_property": ["HSE06 single point with band energies (21 atoms, 36 k-points, bands at 7 k-points): 25 s on 16 vCPUs (AMD EPYC).", "r²SCAN single point (21 atoms, 36 k-points): 12 s on 4 vCPUs (AMD EPYC).", "r²SCAN single point (21 atoms, 150 k-points): 14 s on 16 vCPUs (AMD EPYC).", "r²SCAN single point with band energies, 2 runs (21 atoms, 36 k-points): 11 s (bands at 53 k-points) and 14 s (bands at 155 k-points) on 16 vCPUs (AMD EPYC).", "r²SCAN+SOC single point with band energies (21 atoms, 36 k-points, with a search for the band edges over many further k-points): 41 s on 16 vCPUs (AMD EPYC).", "Together these used 29 vCPU-minutes.", "Of these, the runs added for a study of the band edges with spin–orbit coupling (methods run: r²SCAN, r²SCAN+SOC) used 22 vCPU-minutes.", "A calculation may also rest on runs that weren't added for it."]}}